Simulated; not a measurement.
{"formula": "SrNi2Sn2", "space_group": "P4/nmm", "property": "Mössbauer parameters", "of": {"nucleus": "119Sn"}, "method": {"name": "r²SCAN", "program": "dft", "known_error": "In our tests its isomer shifts missed 27 measured ones by 0.12 mm/s on average, and its splittings were typically a quarter off, and too large for tin(II)."}, "notes": ["The parameters are for atoms at rest. Velocities are for the γ ray of 23.87 keV. The splitting has the sign of eQVzz, for the excited level's tabulated quadrupole moment Q of −132 mb (Stone, IAEA, INDC(NDS)-0833, 2021). A site's number counts its element's sites in the structure's order.", "The isomer shift is against CaSnO₃ or SnO₂, from the density at the nucleus by a straight line that is fitted to the measured shifts of 27 sites. How well it ranks similar crystals hasn't been tested.", "Spin–orbit coupling is left out, which can move the gradients at and beside Sn. In our tests it moved some heavy elements' by next to nothing, and Bi's in Bi₂Se₃ by over half."], "structure": {"origin_choice": 2, "cell": {"a": 4.483, "c": 10.31}, "sites": [["Sr", "2c", 0.25, 0.25, 0.2426], ["Ni", "2a", 0.75, 0.25, 0], ["Ni", "2c", 0.25, 0.25, 0.6279], ["Sn", "2b", 0.75, 0.25, 0.5], ["Sn", "2c", 0.25, 0.25, 0.8807]], "relaxed_in": "r²SCAN", "starting_structure": "a calculated one from the Open Quantum Materials Database"}, "values": {"sites": {"Sn1": {"isomer_shift_mm_per_s": 1.79, "quadrupole_splitting_mm_per_s": 1.09, "Vzz_1e21_V_per_m2": -13.2, "asymmetry": 0, "Vzz_axis": "along c"}, "Sn2": {"isomer_shift_mm_per_s": 1.79, "quadrupole_splitting_mm_per_s": -0.08, "Vzz_1e21_V_per_m2": 0.96, "asymmetry": 0, "Vzz_axis": "along c (towards a neighbouring Ni)"}}, "mean_isomer_shift_mm_per_s": 1.79}, "ground_state": {"method": "r²SCAN", "program": "dft", "energy_above_hull_meV_per_atom": 22, "magnetic_order": "none"}, "notes_on_the_results": {"notes": ["By Löwdin's projections, Sn1's valence shell holds 1.38 s and 2.87 p electrons, of which the p orbital along the axis of Vzz holds 1.10 electrons, and the two across it 0.88 each on average; Sn2's valence shell holds 1.40 s and 3.06 p electrons, of which the p orbital along the axis of Vzz holds 1.01 electrons, and the two across it 1.02 each on average. These counts move charge from anions to cations, so they compare only between sites with like neighbours, and to about 0.03 electron. In our tests such counts followed large changes of a gradient, but not always those of about 10%. In a few test crystals an s electron was worth about +3.6 mm/s of shift, and a p electron −0.4."]}, "run_times": {"this_property": ["r²SCAN single point with electric field gradients, 2 runs (10 atoms): 14 s (968 k-points) and 26 s (1,960 k-points) on 16 vCPUs (AMD EPYC).", "r²SCAN single point (10 atoms, 432 k-points): 33 s on 4 vCPUs (AMD EPYC).", "Together these used 13 vCPU-minutes."]}}